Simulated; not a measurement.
{"formula": "PuAl3", "space_group": "R-3m", "property": "plasma frequency and Fermi velocity", "method": {"name": "r²SCAN", "program": "The DFT code and BoltzTraP2 26.3.1", "known_error": "In our tests on 28 metals, its plasma frequencies missed the measured ones by 13% in the median and were mostly too high, most of all in the magnets Fe and FeSn, at 1.7 and 2.6 times the measured."}, "notes": ["BoltzTraP2 interpolated the bands from 2398 irreducible k-points. The sums over the Fermi surface are at 300 K, without spin–orbit coupling, averaged over magnetic domains. The plasma frequency is Drude's, unscreened. All electrons are taken to have one mean free path λ, which isn't calculated. Correlations that make electrons heavier are left out.", "In reality an actinide's 5f bands are much changed by spin–orbit coupling and by correlation, which are left out, so these figures are only a rough guide wherever those bands reach the Fermi level.", "These are the figures of the magnetic order that is given, and can change much with that order.", "The remaining notes are on the crystal's structure and ground state.", "A partly filled 5f shell has several states in r²SCAN, and a calculation can end in one that is up to 0.1 eV per atom above the lowest, with another gap and another ranking of the magnetic orders. In our tests, r²SCAN's volumes for metals with moments on plutonium ran from 6% too small to 10% too large.", "The ground state's moments on plutonium are the spins alone, without the orbital moments that spin–orbit coupling brings. The real moments on plutonium, and their order, may be quite different, and in many such metals they vanish.", "DFT can miss strong correlation in the 5f bands of plutonium, so the real states at the Fermi level may be quite different.", "r²SCAN can give a metal moments that are too large, or that the real one lacks, and can choose the wrong order."], "caution": "The crystal's structure or ground state is in some doubt; see the notes after the results.", "structure": {"cell": {"a": 6.128, "c": 21.294}, "sites": [["Pu", "3a", 0, 0, 0], ["Pu", "6c", 0, 0, 0.2192], ["Al", "9e", 0.5, 0, 0], ["Al", "18h", 0.1522, 0.8478, 0.556]], "relaxed_in": "r²SCAN", "starting_structure": "a calculated one from the Materials Project"}, "values": {"plasma_frequency_eV": 1.19, "rms_fermi_velocity_1e5_m_per_s": 1.2, "resistivity_times_mean_free_path_1e-16_ohm_m2": 48.2, "lowest_plasma_frequency_eV": 1.13, "highest_plasma_frequency_eV": 1.31, "resistivity_times_mean_free_path_along_best_axis_1e-16_ohm_m2": 44.9, "resistivity_times_mean_free_path_along_worst_axis_1e-16_ohm_m2": 50.1}, "ground_state": {"method": "r²SCAN", "program": "dft", "energy_above_hull_meV_per_atom": 4, "magnetic_order": "antiferromagnetic"}, "notes_on_the_results": {"notes": ["The plasma frequency is 1.13 eV in the ab plane and 1.31 along c, with a root mean square of 1.19. On their own k-mesh, these sums have 0.73 states per eV and atom at the Fermi level.", "The resistivity times λ is 50.1 × 10⁻¹⁶ Ω m² in the ab plane and 44.9 along c, with a harmonic mean of 48.2.", "The remaining notes are on the crystal's structure and ground state.", "In its magnetic order, a distortion strains the crystal by up to 0.9% and shifts atoms by up to 0.04 Å, which is averaged out in the structure that is given."]}, "run_times": {"this_property": ["r²SCAN single point with band energies, 16 runs (24 atoms, 200 k-points, spin-polarised): from 3.3 min to 6.5 min (both of those: bands at 310 k-points) on 16 vCPUs (AMD EPYC), summing to 81 min.", "BoltzTraP2, band interpolation and Boltzmann transport, 5 runs (24 atoms): from 4 s (24 bands, 53 irreducible k-points) to 29 s (28 bands, 2,398 irreducible k-points) on 4 vCPUs, summing to 49 s.", "Together these used 22 vCPU-hours."]}}